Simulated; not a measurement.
{"formula": "Ti(TeO3)2", "space_group": "P2_1/c", "property": "lattice thermal conductivity", "of": {"temperature_K": 600}, "method": {"name": "the phonons' Boltzmann equation with three-phonon, four-phonon and isotope scattering, and wave-like tunnelling between branches, on forces from r²SCAN", "program": "The DFT code, phono3py 4.13 and FourPhonon 1.3, with our own scripts for the force constants", "known_error": "In our tests near 300 K, some in PBEsol, crystals that were too anharmonic for this method or had imaginary modes came out at 0.3 to 4 times the measured value."}, "notes": ["The crystal is taken as perfectly ordered, and any mixing of its elements on one kind of site, as in a solid solution, would usually lower the conductivity, and greatly if their masses differ widely.", "Wavevectors q are in the reciprocal axes of the conventional cell.", "The values leave out spin–orbit coupling.", "The remaining notes are on the crystal's structure and ground state.", "The gap in r²SCAN is typically 20 to 30% too narrow, by our tests."], "caution": "Some of these results are doubtful; see the notes after them.", "structure": {"cell": {"a": 4.881, "b": 8.436, "c": 7.145, "beta": 110.02}, "sites": [["Ti", "2a", 0, 0, 0], ["Te", "4e", 0.3968, 0.1494, 0.6847], ["O", "4e", 0.1108, 0.0664, 0.7749], ["O", "4e", 0.2857, 0.137, 0.1858], ["O", "4e", 0.2987, 0.6687, 0.5702]], "relaxed_in": "r²SCAN", "starting_structure": "a guess, made by putting other elements into another crystal's structure, and relaxing or resizing it with learned potentials"}, "values": {"conductivity_W_per_m_K": null}, "ground_state": {"method": "r²SCAN", "program": "dft", "energy_above_hull_meV_per_atom": 25, "magnetic_order": "none"}, "notes_on_the_results": {"notes": ["The conductivity isn't settled, since at 600 K the calculated widths of its phonons are on average 11.3% of their frequencies, and we trust this perturbation theory only up to 8%. Without four-phonon scattering, whose calculated rates are unsure once they are so high, the mean width would be 7.4%. The fitted force constants give no imaginary phonon.", "The solution itself came to 1.12 W/(m K), as a mean over directions. That and the figures below may be far off, and count as no values. In our tests, crystals that were too anharmonic mostly came out at 0.4 to 0.9 times their measured conductivities, but CuI at 4 times. The force constants were fitted to the forces in 78 randomly displaced supercells, with Born charges found by perturbation theory with r²SCAN.", "By direction, the solution came to 1.27 W/(m K) along a, 1.15 along b and 0.90 along c, and its principal values are 0.90, 1.15 and 1.31. The lowest lies 3° from c.", "The heat capacity is 2.49 MJ/(m³ K). In displacements as large as classical thermal motion's, the cubic forces are 22% of the harmonic ones. The strongest bonds set that figure, which says little of a loosely held atom. Over all the modes, most of which carry little heat, the phonons' widths are on average 11.3% of their frequencies, and would be 7.4% without four-phonon scattering. Four-phonon collisions make 34% of the scattering of those that carry the heat.", "Half of the heat is carried by phonons below 56 cm⁻¹, and nine tenths below 399, in a spectrum that reaches 884 and whose widest gap runs from 539 to 616. Half is carried by free paths of over 1.1 nm, in modes that hold 2.6% of the heat capacity. Half is carried by phonons that are faster than 1.9 km/s, and half by those that live longer than 0.77 ps. These medians follow whichever modes still carry the heat, so more scattering can raise them.", "By frequency, in steps of 100 cm⁻¹ from zero, the shares of the heat are 63, 12, 9, 5, 4, 1 and 1%, with 4% above 700. By branch, counted from the lowest at each wavevector, the first 6 carry 17, 16, 11, 2, 8 and 3%, and the other 48 together 41%.", "These are the 8 modes with the largest shares of the heat on this mesh of 385 wavevectors, each with its number of equivalent wavevectors, its frequency, speed and lifetime, and their joint share: branch 3 at q = (0, 0, 1/7), ×2, 23 cm⁻¹, 3.5 km/s, 8.1 ps, 3.0%; branch 2 at q = (1/11, 1/5, −1/7), ×4, 33 cm⁻¹, 3.1 km/s, 4.4 ps, 2.3%; branch 1 at q = (1/11, 1/5, 0), ×4, 18 cm⁻¹, 2.7 km/s, 4.9 ps, 2.1%; branch 2 at q = (0, 0, 1/7), ×2, 21 cm⁻¹, 2.9 km/s, 8.1 ps, 2.1%; branch 3 at q = (1/11, 0, 0), ×2, 31 cm⁻¹, 4.5 km/s, 3.6 ps, 2.0%; branch 2 at q = (0, 1/5, 1/7), ×4, 25 cm⁻¹, 2.2 km/s, 6.4 ps, 1.8%; branch 2 at q = (1/11, 1/5, 0), ×4, 25 cm⁻¹, 2.2 km/s, 5.7 ps, 1.6%; branch 1 at q = (1/11, 0, 0), ×2, 14 cm⁻¹, 2.1 km/s, 13 ps, 1.6%. The modes nearest Γ also stand for the longer waves that the mesh misses, so their shares, and those of the lowest frequencies, depend on the mesh. The four-phonon rates are sampled at random, so the lifetime and share of a mode that is scattered mostly that way can be far off.", "It would be 29% higher without four-phonon scattering, the same with one isotope of each element, and the same by relaxation times, which treat every collision as resisting the flow. Tunnelling between modes gives 61% of it, or 0.68 W/(m K), which is left out of the shares of the heat above. Tunnelling isn't calculated again for any figure in grains, with one isotope or without four-phonon scattering. Our own correction for the longest sound waves, which phono3py's mesh samples poorly, gives 4% of the conductivity. In grains of 100 nm, whose walls scatter every phonon, it is 1.09 W/(m K), or 97% as much.", "At 600 K its phonons are strongly damped. Heat then also shifts their frequencies, which is left out, and can change the value by a third or more.", "A separate calculation of its harmonic spectrum, by frozen waves, found no imaginary mode at its own wavevectors."]}, "run_times": {"this_property": ["Drawing of randomly displaced supercells: 2 s on 4 vCPUs (AMD EPYC).", "r²SCAN single point, 74 runs: from 10 s (54 atoms, 2×2×2 k-mesh) to 70 s (90 atoms, 6 k-points) on 16 vCPUs, summing to 40 min.", "r²SCAN single point, 8 runs: from 46 s (54 atoms, 4 k-points) to 74 s (72 atoms, 3 k-points) on 4 vCPUs (AMD EPYC), summing to 7.7 min.", "r²SCAN DFPT permittivity and Born charges with their ground state (18 atoms, 40 k-points, 192-point k-mesh for the field's response in a reduced basis): 6.1 min on 16 vCPUs (AMD EPYC).", "phono3py and FourPhonon, phonon Boltzmann transport with three-phonon scattering and randomly sampled four-phonon processes, after a fit of force constants to given forces (18 atoms, 385 three-phonon q-points): 7.4 min on 16 vCPUs (AMD EPYC).", "Together these used 15 vCPU-hours."]}}